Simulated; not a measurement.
{"formula": "KNa2AcI6", "space_group": "R3", "property": "Bader charges", "method": {"name": "r²SCAN+rVV10, with Bader's analysis of the density", "program": "our DFT code", "known_error": "In our tests on over 100 crystals, our DFT code's and VASP's mean charges of an element differed by 0.01 e in the median, and by about 0.3 e at most, in perchlorates, where our DFT code's match a calculation with all the electrons."}, "notes": ["A Bader charge is not an oxidation state: in a salt it's usually smaller, and in an alloy it also counts how the atoms share the space.", "Our own script averages the atoms' charges, and gives any maximum of the density on a bond between two like atoms of a non-metal or metalloid to those atoms.", "The values leave out spin–orbit coupling.", "The remaining notes are on the crystal's structure and ground state.", "The gap of a halide in r²SCAN+rVV10 is typically 25 to 35% too narrow, by our tests.", "With spin–orbit coupling a gap in r²SCAN+rVV10 is usually too narrow, so it needn't be nearer the real one than the gap without."], "values": {"mean_charges_e": {"K": 0.84, "Na": 0.87, "Ac": 2.07, "I": -0.77}, "mean_basin_volumes_Å3": {"K": 22.9, "Na": 10.2, "Ac": 27.5, "I": 58.2}}, "structure": {"cell": {"a": 8.187, "c": 22.23}, "sites": [["K", "3a", 0, 0, 0], ["Na", "3a", 0, 0, 0.1949], ["Na", "3a", 0, 0, 0.7027], ["Ac", "3a", 0, 0, 0.5123], ["I", "9b", 0.0218, 0.3425, 0.7754], ["I", "9b", 0.0562, 0.7148, 0.2749]], "relaxed_in": "r²SCAN+rVV10", "starting_structure": "a calculated one from the Alexandria database"}, "ground_state": {"method": "r²SCAN+rVV10", "program": "our DFT code", "energy_above_hull_meV_per_atom": 59, "magnetic_order": "none"}, "notes_on_the_results": {"notes": ["The basins leave out 2% of the cell, where the density is under 0.001 electrons per bohr³."]}, "run_times": {"this_property": ["Our DFT code, r²SCAN+rVV10 single point with Bader charges (10 atoms, 98 k-points): 2.0 min on 4 vCPUs (Intel Xeon)."]}}